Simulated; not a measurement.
{"formula": "Cu2ZnSnS4", "space_group": "I-42m", "property": "point defect", "of": {"defect": "Sn on Zn's site"}, "method": {"name": "HSE06 supercell at one k-point, with the atoms held where r²SCAN left them after a search in PBEsol, and corrected for its size", "program": "VASP 6.6.1, with our DFT code for the band gap and the permittivities, our DFT code for the step to the valence-band top, and pydefect 0.10.1 for the correction", "known_error": "This sort of defect wasn't checked systematically, but donors' levels deeper than 0.1 eV were 0.3 eV from measured ones on average, and anion vacancies' 0.5 eV. Any check of this hybrid's levels against measurement, here or in the notes, used r²SCAN's step from the supercell's highest filled level to the valence-band top. None was repeated with the hybrid's own step, which is used here. That step is calculated in our DFT code, and is taken to be the same in VASP."}, "notes": ["Charges from +2 to 0 were calculated, in a supercell of 48 atoms whose images lie 10.1 Å apart. There, at one mean-value k-point, away from Γ, VASP relaxed eight defect structures with PBEsol, and then, with r²SCAN, the best at each charge that the defect held. A relaxation stops, often at its first step in the second functional, once it is predicted to gain under 4 meV more in the first or 8 meV in the second, and that gain is counted. One that runs out of steps may have up to 50 meV left. The size correction (after Kumagai and Oba) uses a static permittivity of 10.5 to 11.2 by axis, from our DFT code's perturbation theory with r²SCAN. That functional gives this crystal a direct gap of only 0.33 eV, so the permittivity is a rough one, from a coarse k-mesh that avoids the points of high symmetry.", "Only the nearest neighbours are listed, so longer bonds may be left out.", "The remaining notes are on the crystal's structure and ground state.", "r²SCAN puts Cu's and Ag's filled d levels too high, so such a compound's gap is typically 0.6 to 1.1 eV too narrow, and can close."], "caution": "Some of these results are doubtful; see the notes after them.", "values": {"host_band_gap_eV": 1.16, "stable_charges": [2, 1, 0], "further_charges_may_be_stable": true, "transition_levels": [{"charges": "+2/+1", "above_valence_band_eV": 0.49, "below_conduction_band_eV": 0.67}, {"charges": "+1/0", "above_valence_band_eV": 0.64, "below_conduction_band_eV": 0.51}]}, "structure": {"cell": {"a": 5.404, "c": 10.855}, "sites": [["Cu", "4d", 0, 0.5, 0.25], ["Zn", "2a", 0, 0, 0], ["Sn", "2b", 0, 0, 0.5], ["S", "8i", 0.2424, 0.2424, 0.1328]], "relaxed_in": "r²SCAN", "starting_structure": "a calculated one from the Materials Project"}, "ground_state": {"method": "r²SCAN", "program": "our DFT code", "energy_above_hull_meV_per_atom": 5, "magnetic_order": "none"}, "notes_on_the_results": {"notes": ["VASP then ran HSE06 on three of the defect's structures and on the perfect cell, with the atoms held. Those are the states that were stable in r²SCAN or might become so, and the hybrid hasn't tested any other charge. The valence-band top is the perfect cell's highest level, moved by HSE06's own step from its k-point to the true top, and the gap of 1.2 eV is HSE06's by our DFT code. These values leave out spin–orbit coupling, which hardly changes the ground state's gap. The step from the perfect cell's highest filled level to the valence-band top is 0.37 eV, by two HSE06 runs in our DFT code on r²SCAN's structures: the perfect supercell at its one k-point, and the crystal's own cell on a k-mesh. Having only one k-point shifts that level, usually downwards through the exact exchange, and counting the step from it cancels that error.", "As the Fermi level rises through the gap, the defect's charge goes from +2 to +1, then 0. (+2/+1) lies 0.49 eV above the valence-band top and 0.67 eV below the conduction-band bottom. (+1/0) lies 0.64 eV above the valence-band top and 0.51 eV below the conduction-band bottom. No negative state was found to be stable in the gap.", "Counting from the valence-band top, the study from r²SCAN's energies, in the same gap, has (+2/+1) at 0.54 eV; (+1/0) at 0.80 eV.", "At a charge of +2, it has 4 S at 2.45 Å, where Zn had 4 S at 2.35 Å. At a charge of +1, with one unpaired electron and 83% of the atoms' spin on one Sn and four S, it has 4 S at 2.60 Å, where Zn had 4 S at 2.35 Å. At a charge of 0, it has 4 S at 2.69 to 2.77 Å, where Zn had 4 S at 2.35 Å, and lies 0.3 Å off the site.", "No run was made at a negative charge, since the search stops where PBEsol shows no level of the defect's own for more electrons, so such a state isn't ruled out. Not every starting structure settled in the search for a distortion that traps an electron at a charge of +2, so a lower state at a charge of +1 may have been missed.", "The charge +1 is stable by only 0.08 eV, which is within this method's error, so it may not be stable at all.", "Another form of this crystal is 3 meV per atom lower, so this one may be unstable to a distortion that this supercell can't hold."]}, "run_times": {"this_property": ["Our DFT code, HSE06 single point with band energies (8 atoms, 5×5×5 k-mesh, bands at 1 k-point): 46 s on 16 vCPUs (AMD EPYC).", "Our DFT code, r²SCAN single point with band energies (8 atoms, 147 k-points, bands at 4 k-points): 7 s on 4 vCPUs (AMD EPYC).", "Our DFT code, r²SCAN DFPT permittivity and Born charges with their ground state (8 atoms, 75 k-points): 5.6 min on 4 vCPUs (AMD EPYC).", "Our DFT code, r²SCAN DFPT Γ-point phonons with their ground state (8 atoms, 75 k-points): 5.6 min on 16 vCPUs (AMD EPYC).", "pydefect, finite-size charge corrections, 11 runs: 2 to 3 s each on 4 vCPUs, summing to 25 s.", "Our DFT code, HSE06 single point of the perfect supercell for the step to the valence-band top (48 atoms, 1 k-point): 19 s on 16 vCPUs (Intel Xeon).", "Our DFT code, HSE06 single point with band edges for the step to the valence-band top (8 atoms, 125 k-points): 22 s on 16 vCPUs (Intel Xeon).", "Its runs, timed or not, include those on the perfect crystal, and the semilocal search for the defect's structures."]}}